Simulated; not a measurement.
{"material": "Co(0001) on Ti-ended Ti₂AlC(0001) (211 MAX structure)", "family": "metal films on ceramics with which they would react", "design": {"metal": "Co(0001)", "substrate": "Ti2AlC(0001):Ti"}, "interface": "Co(0001) on Ti-ended Ti₂AlC(0001) (211 MAX structure)", "metal_structure": "hcp", "model": "A clean film on a clean face, at 0 K. It is strained to a common cell with at least six of its atoms to a layer, and never to a smaller one or a multiple of that, even where the two lattices match, so it usually meets the face at many different sites. The work of adhesion is the work to part them, or twice the metal's surface energy if that is less. The contact angle follows from it by the Young–Dupré equation.", "method": "r²SCAN+rVV10 with PAW at 450 eV, in the DFT code. The learned potential PET-MAD searched for the face's reconstruction and the film's placing, and DFT relaxed the lowest that it found, with the ceramic's lower half held and the film's outer layers rigid. There is no dipole correction. Each material's crystal and surface energy, and an insulator's band edges, were calculated once beforehand, and aren't among this design's timed runs.", "check_against_measurements": {"summary": "This method failed its check. On 45 pairs that would react, changes in the work of adhesion were 1.3 J/m² from those of liquid drops, mostly read at second hand, where 0.45 was allowed and predicting none gives 0.94. Under half of the large changes had the right sign. The drops' works were divided by 0.78, for temperature. A real drop lies on the products of its reaction, while this film lies on the unreacted crystal. The angle was not scored, and the height and any barrier are unchecked.", "properties": {}}, "known_limit": "The work to part is the strained film's, while the metal's surface energy is the unstrained one. The contact angle, the cap on the work of adhesion and any interface energy therefore mix the two, and may be biased where the strain changes the film's area by over 5%, as it does in this cell. The size of that bias wasn't calculated.", "warnings": ["This face's ending names its highest atoms, or an ionic crystal's highest cation, which needn't make up its whole outer plane.", "The pair was screened for reactions by a potential with no spin, which can miss this metal's."], "caution": "Some of these results are doubtful; see the notes after them.", "work_of_adhesion_J_per_m2": 4.45, "work_to_part_J_per_m2": 4.45, "work_to_part_before_sides_relax_J_per_m2": 4.67, "work_to_part_by_PET_MAD_J_per_m2": 5.6, "given_back_as_sides_relax_J_per_m2": {"film": 0.16, "ceramic": 0.06}, "contact_angle_degrees": 42, "metal_surface_energy_J_per_m2": 2.55, "ceramic_surface_energy_mean_of_both_faces_J_per_m2": 2.33, "first_layer_above_highest_ceramic_atom_angstrom": 2.17, "first_layer_to_nearest_ceramic_atom": {"Co–Al": {"least_angstrom": 6.87, "mean_angstrom": 6.91, "film_atoms": 13, "film_atoms_near_the_least": 13, "near_means_within_angstrom": 0.35}, "Co–Ti": {"least_angstrom": 2.37, "mean_angstrom": 2.53, "film_atoms": 13, "film_atoms_near_the_least": 13, "near_means_within_angstrom": 0.35}, "Co–C": {"least_angstrom": 3.39, "mean_angstrom": 3.55, "film_atoms": 13, "film_atoms_near_the_least": 12, "near_means_within_angstrom": 0.35}}, "in_the_top_angstrom_of_a_cell_of_the_bare_face": "1 Ti", "area_angstrom2": 72.5, "film_principal_strains": [0.0295, 0.0295], "angle_as_laid_between_film_shortest_in_plane_bond_and_face_shortest_repeat_degrees": 13.9, "k_mesh": [3, 3, 1], "crystals": ["Ti₂AlC is indexed in P63/mmc, with a = 3.049 Å, c = 13.687 Å, as DFT relaxed it. It started from the Materials Project's entry mp-12990, which PET-MAD relaxed first."], "structure_relaxed_by_PET_MAD": {"cell_angstrom": [[-4.574, 7.923, 0.0], [-9.148, 0.0, 0.0], [0.0, 0.0, 30.32]], "elements": ["Al", "Al", "Al", "Al", "Al", "Al", "Al", "Al", "Al", "Ti", "Ti", "Ti", "Ti", "Ti", "Ti", "Ti", "Ti", "Ti", "C", "C", "C", "C", "C", "C", "C", "C", "C", "Ti", "Ti", "Ti", "Ti", "Ti", "Ti", "Ti", "Ti", "Ti", "Al", "Al", "Al", "Al", "Al", "Al", "Al", "Al", "Al", "Ti", "Ti", "Ti", "Ti", "Ti", "Ti", "Ti", "Ti", "Ti", "C", "C", "C", "C", "C", "C", "C", "C", "C", "Ti", "Ti", "Ti", "Ti", "Ti", "Ti", "Ti", "Ti", "Ti", "Co", "Co", "Co", "Co", "Co", "Co", "Co", "Co", "Co", "Co", "Co", "Co", "Co", "Co", "Co", "Co", "Co", "Co", "Co", "Co", "Co", "Co", "Co", "Co", "Co", "Co", "Co", "Co", "Co", "Co", "Co", "Co", "Co", "Co", "Co", "Co", "Co", "Co", "Co", "Co", "Co", "Co", "Co", "Co", "Co", "Co", "Co", "Co", "Co", "Co", "Co", "Co"], "positions_angstrom": [[-3.05, 1.76, 5.5], [-6.099, 1.76, 5.5], [-9.149, 1.76, 5.5], [-4.574, 4.401, 5.5], [-7.624, 4.401, 5.5], [-10.673, 4.401, 5.5], [-6.099, 7.042, 5.5], [-9.149, 7.042, 5.5], [-12.198, 7.042, 5.5], [-1.525, 0.88, 7.73], [-4.575, 0.88, 7.73], [-7.624, 0.88, 7.73], [-3.05, 3.521, 7.73], [-6.099, 3.521, 7.73], [-9.149, 3.521, 7.73], [-4.575, 6.162, 7.73], [-7.624, 6.162, 7.73], [-10.674, 6.162, 7.73], [-4.574, 7.922, 8.892], [-7.624, 7.922, 8.892], [-10.673, 7.922, 8.892], [-1.525, 2.641, 8.892], [-4.574, 2.641, 8.892], [-7.624, 2.641, 8.892], [-3.05, 5.282, 8.892], [-6.099, 5.282, 8.892], [-9.149, 5.282, 8.892], [-3.049, 1.76, 10.03], [-6.099, 1.76, 10.03], [-9.148, 1.76, 10.03], [-4.574, 4.401, 10.03], [-7.624, 4.401, 10.03], [-10.673, 4.401, 10.03], [-6.099, 7.042, 10.03], [-9.148, 7.042, 10.03], [-12.198, 7.042, 10.03], [-1.53, 0.874, 12.304], [-4.572, 0.877, 12.305], [-7.623, 0.882, 12.3], [-3.049, 3.522, 12.303], [-6.106, 3.53, 12.304], [-9.148, 3.528, 12.304], [-4.579, 6.166, 12.304], [-7.626, 6.166, 12.309], [-10.664, 6.166, 12.305], [-3.044, 1.752, 14.583], [-6.096, 1.766, 14.573], [-9.151, 1.756, 14.569], [-4.578, 4.401, 14.581], [-7.633, 4.404, 14.592], [-10.67, 4.406, 14.583], [-6.097, 7.031, 14.595], [-9.138, 7.048, 14.6], [-12.189, 7.042, 14.573], [0.014, -0.016, 15.705], [-3.033, -0.004, 15.752], [-6.087, 0.02, 15.713], [-1.529, 2.633, 15.702], [-4.572, 2.648, 15.7], [-7.64, 2.639, 15.704], [-3.044, 5.281, 15.7], [-6.102, 5.266, 15.738], [-9.162, 5.289, 15.745], [-1.474, 0.892, 16.924], [-4.549, 0.921, 16.932], [-7.624, 0.884, 16.905], [-3.047, 3.529, 16.917], [-6.107, 3.479, 16.926], [-9.178, 3.514, 16.928], [-4.559, 6.137, 16.931], [-7.623, 6.144, 16.933], [-10.714, 6.2, 16.927], [-5.257, 7.011, 19.004], [-7.052, 8.679, 19.043], [-9.464, 7.946, 19.036], [-11.888, 7.441, 18.965], [-8.731, 10.527, 18.984], [-11.129, 9.874, 18.957], [-13.606, 9.358, 18.95], [-10.412, 12.49, 19.019], [-12.744, 11.768, 19.01], [-15.36, 11.103, 18.982], [-12.202, 14.204, 19.194], [-14.562, 13.482, 19.048], [-7.942, 12.966, 18.978], [-13.263, 7.91, 20.899], [-5.893, 9.709, 20.905], [-8.404, 9.119, 20.928], [-10.824, 8.478, 20.908], [-7.635, 11.536, 20.91], [-10.094, 10.963, 20.905], [-12.53, 10.316, 20.9], [-9.343, 13.419, 20.918], [-11.81, 12.757, 20.968], [-14.29, 12.086, 20.924], [-6.573, 7.321, 20.969], [-9.063, 6.642, 20.977], [-16.054, 13.952, 20.91], [-5.166, 6.872, 22.816], [-6.925, 8.7, 22.816], [-9.388, 8.091, 22.816], [-11.851, 7.482, 22.816], [-8.684, 10.529, 22.816], [-11.147, 9.919, 22.816], [-13.61, 9.31, 22.816], [-10.444, 12.357, 22.816], [-12.907, 11.748, 22.816], [-15.37, 11.138, 22.816], [-12.203, 14.185, 22.816], [-14.666, 13.576, 22.816], [-7.981, 12.966, 22.816], [-13.258, 7.888, 24.82], [-5.87, 9.716, 24.82], [-8.332, 9.107, 24.82], [-10.796, 8.497, 24.82], [-7.629, 11.544, 24.82], [-10.092, 10.935, 24.82], [-12.555, 10.326, 24.82], [-9.388, 13.373, 24.82], [-11.851, 12.763, 24.82], [-14.314, 12.154, 24.82], [-6.573, 7.278, 24.82], [-9.036, 6.669, 24.82], [-16.073, 13.982, 24.82]]}, "structure_relaxed_by_DFT": {"cell_angstrom": [[-4.574, 7.923, 0.0], [-9.148, 0.0, 0.0], [0.0, 0.0, 30.32]], "elements": ["Al", "Al", "Al", "Al", "Al", "Al", "Al", "Al", "Al", "Ti", "Ti", "Ti", "Ti", "Ti", "Ti", "Ti", "Ti", "Ti", "C", "C", "C", "C", "C", "C", "C", "C", "C", "Ti", "Ti", "Ti", "Ti", "Ti", "Ti", "Ti", "Ti", "Ti", "Al", "Al", "Al", "Al", "Al", "Al", "Al", "Al", "Al", "Ti", "Ti", "Ti", "Ti", "Ti", "Ti", "Ti", "Ti", "Ti", "C", "C", "C", "C", "C", "C", "C", "C", "C", "Ti", "Ti", "Ti", "Ti", "Ti", "Ti", "Ti", "Ti", "Ti", "Co", "Co", "Co", "Co", "Co", "Co", "Co", "Co", "Co", "Co", "Co", "Co", "Co", "Co", "Co", "Co", "Co", "Co", "Co", "Co", "Co", "Co", "Co", "Co", "Co", "Co", "Co", "Co", "Co", "Co", "Co", "Co", "Co", "Co", "Co", "Co", "Co", "Co", "Co", "Co", "Co", "Co", "Co", "Co", "Co", "Co", "Co", "Co", "Co", "Co", "Co", "Co"], "positions_angstrom": [[-3.05, 1.76, 5.5], [-6.099, 1.76, 5.5], [-9.149, 1.76, 5.5], [-4.574, 4.401, 5.5], [-7.624, 4.401, 5.5], [-10.673, 4.401, 5.5], [-6.099, 7.042, 5.5], [-9.149, 7.042, 5.5], [-12.198, 7.042, 5.5], [-1.525, 0.88, 7.73], [-4.575, 0.88, 7.73], [-7.624, 0.88, 7.73], [-3.05, 3.521, 7.73], [-6.099, 3.521, 7.73], [-9.149, 3.521, 7.73], [-4.575, 6.162, 7.73], [-7.624, 6.162, 7.73], [-10.674, 6.162, 7.73], [-4.574, 7.922, 8.892], [-7.624, 7.922, 8.892], [-10.673, 7.922, 8.892], [-1.525, 2.641, 8.892], [-4.574, 2.641, 8.892], [-7.624, 2.641, 8.892], [-3.05, 5.282, 8.892], [-6.099, 5.282, 8.892], [-9.149, 5.282, 8.892], [-3.049, 1.76, 10.03], [-6.099, 1.76, 10.03], [-9.148, 1.76, 10.03], [-4.574, 4.401, 10.03], [-7.624, 4.401, 10.03], [-10.673, 4.401, 10.03], [-6.099, 7.042, 10.03], [-9.148, 7.042, 10.03], [-12.198, 7.042, 10.03], [-1.529, 0.872, 12.312], [-4.572, 0.876, 12.313], [-7.622, 0.882, 12.306], [-3.049, 3.522, 12.315], [-6.105, 3.532, 12.312], [-9.145, 3.527, 12.312], [-4.578, 6.166, 12.312], [-7.624, 6.166, 12.317], [-10.661, 6.165, 12.313], [-3.047, 1.756, 14.583], [-6.1, 1.769, 14.572], [-9.149, 1.76, 14.57], [-4.579, 4.407, 14.582], [-7.63, 4.413, 14.597], [-10.668, 4.408, 14.584], [-6.101, 7.037, 14.599], [-9.138, 7.048, 14.605], [-12.19, 7.047, 14.572], [0.013, -0.005, 15.709], [-3.037, 0.006, 15.759], [-6.094, 0.02, 15.716], [-1.525, 2.64, 15.711], [-4.575, 2.649, 15.711], [-7.635, 2.641, 15.709], [-3.046, 5.285, 15.712], [-6.097, 5.274, 15.749], [-9.16, 5.29, 15.756], [-1.47, 0.894, 16.903], [-4.572, 0.92, 16.903], [-7.624, 0.888, 16.903], [-3.048, 3.522, 16.887], [-6.115, 3.486, 16.906], [-9.166, 3.508, 16.904], [-4.55, 6.156, 16.901], [-7.62, 6.153, 16.936], [-10.709, 6.202, 16.905], [-5.261, 7.048, 19.088], [-7.113, 8.72, 19.11], [-9.504, 7.901, 19.123], [-11.917, 7.387, 19.063], [-8.73, 10.512, 19.084], [-11.083, 9.855, 19.059], [-13.617, 9.392, 19.063], [-10.349, 12.516, 19.096], [-12.683, 11.749, 19.1], [-15.355, 11.112, 19.07], [-12.188, 14.213, 19.304], [-14.543, 13.412, 19.125], [-7.948, 12.956, 19.078], [-13.232, 7.906, 21.034], [-5.882, 9.672, 21.025], [-8.407, 9.101, 21.061], [-10.825, 8.5, 21.045], [-7.627, 11.53, 21.018], [-10.119, 10.969, 21.02], [-12.545, 10.297, 21.037], [-9.337, 13.429, 21.044], [-11.833, 12.751, 21.109], [-14.281, 12.072, 21.059], [-6.55, 7.304, 21.118], [-9.05, 6.651, 21.126], [-16.023, 13.969, 21.029], [-5.162, 6.868, 23.061], [-6.922, 8.696, 23.061], [-9.385, 8.086, 23.061], [-11.848, 7.477, 23.061], [-8.681, 10.524, 23.061], [-11.144, 9.915, 23.061], [-13.607, 9.305, 23.061], [-10.44, 12.352, 23.061], [-12.903, 11.743, 23.061], [-15.366, 11.134, 23.061], [-12.2, 14.181, 23.061], [-14.662, 13.571, 23.061], [-7.977, 12.962, 23.061], [-13.255, 7.883, 25.065], [-5.866, 9.712, 25.065], [-8.329, 9.102, 25.065], [-10.792, 8.493, 25.065], [-7.625, 11.54, 25.065], [-10.088, 10.93, 25.065], [-12.551, 10.321, 25.065], [-9.385, 13.368, 25.065], [-11.848, 12.759, 25.065], [-14.311, 12.149, 25.065], [-6.57, 7.274, 25.065], [-9.033, 6.664, 25.065], [-16.07, 13.978, 25.065]]}, "notes_on_the_results": {"warnings": ["Some of the ceramic's atoms have moments in the joined cell, so its bare slab was relaxed with spin too, from those moments. That lowered it by 0.38 J/m², with moments that ended at up to 0.41 μB. The work to part allows for this, though only roughly, since the two cells' moments needn't be arranged alike. The ceramic's surface energy doesn't.", "By PET-MAD's energies of known phases, these two would react, by 0.32 eV an atom. This is their contact before any new phase has grown."]}, "run_times": ["search of a film's placings with PET-MAD (124 atoms): 41 s on 16 vCPUs (AMD EPYC).", "r²SCAN+rVV10 relaxation of a slab (124 atoms): 451 s on 60 vCPUs (Intel Xeon).", "r²SCAN+rVV10 relaxation of a slab, 5 runs (52 to 72 atoms): 57 to 1,672 s each on 16 vCPUs (Intel Xeon)."]}